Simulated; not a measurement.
{"material": "amorphous Si₇₃Al₂₇ oxynitride with 20% N", "family": "silicate, aluminate and oxynitride glasses", "design": {"Al": 27, "Mg": 0, "Sr": 0, "La": 0, "Y": 0, "Sc": 0, "Ta": 0, "Ti": 0, "nitrogen": 20}, "nominal_atomic_percent": {"Si": 27.08, "Al": 10.02, "O": 50.32, "N": 12.58}, "method": "A learned potential (a NEP fitted to r²SCAN) cooled 16 melts of about 399 atoms from 3990 K at 7 K/ps in LAMMPS. Anions were kept from pairing in the melts, and any percentage of N in the name is of the anions. The densities and neighbours are the potential's, at 300 K, over the 16 that stayed amorphous. The mean coordination counts the anions around a cation, which lie within 2.4 Å of Al and 2.1 Å of Si, or 0.1 Å more for nitrogen. The neighbours are counted in the same way. The rest are means over small cells, which the potential quenched faster. r²SCAN in the DFT code relaxed the atoms without spin, in a cell whose volume the potential had set, and HSE06 was run on the result. A gap lies between a cell's highest filled and lowest empty levels at Γ, so tail and defect states count. The formation energy is from the elements' crystals and O₂ and N₂ molecules, with no correction. The quench is many orders of magnitude faster than any real melt's, and the glass has no hydrogen or pores, so a deposited film may be denser or lighter. This composition may crystallise, unmix or lose nitrogen when it is really melted.", "check_against_measurements": {"summary": "This method's density was compared with 56 measurements on bulk silicate, aluminate and oxynitride glasses, of which 23 were new after the potential's last refit. It was 4% low on average and 11% low at worst, in the only glass with Ta, and a change between two glasses was off by 3.7% (root mean square). Only one glass had Ti, and every one with nitrogen also had Mg, Sr, Sc, Y or La. The number density is the same quantity over the known mean mass, so it has the same errors. No deposited film was compared, and nor was any gap, formation energy or coordination number.", "properties": {"density": {"bar": "met", "least_change_taken_as_resolved": "8%"}, "number density": {"bar": "met", "least_change_taken_as_resolved": "8%"}}}, "density_g_per_cm3": {"mean": 2.545, "standard_error": 0.011}, "atoms_per_nm3": {"mean": 76.155, "standard_error": 0.318}, "mean_coordination": {"mean": 4.045, "standard_error": 0.006}, "formation_energy_ev_per_atom": {"mean": -2.515, "standard_error": 0.008}, "r2scan_gap_ev": {"mean": 3.829, "standard_error": 0.214}, "hse06_gap_ev": {"mean": 4.81, "standard_error": 0.221}, "each_glass_density_g_per_cm3": [2.554, 2.536, 2.623, 2.568, 2.536, 2.523, 2.574, 2.544, 2.598, 2.515, 2.51, 2.57, 2.516, 2.435, 2.556, 2.557], "neighbours": {"Al": {"O": {"number": 3.324, "distance_angstrom": 1.817}, "N": {"number": 0.839, "distance_angstrom": 1.886}}, "Si": {"O": {"number": 2.891, "distance_angstrom": 1.636}, "N": {"number": 1.111, "distance_angstrom": 1.728}}}, "small_cells": {"asked": 6, "relaxed": 6, "with_hse06": 6, "whose_relaxation_ended_early": 0, "with_crystalline_order": 0}, "run_times": ["a learned potential's quench at 7 K/ps in LAMMPS, 4 melts to a run, 4 runs (399 atoms): 3,354 to 4,564 s each on 4 vCPUs (AMD EPYC, Intel Xeon).", "a learned potential's quench of 6 small cells in LAMMPS (81 atoms): 190 s on 4 vCPUs (Intel Xeon).", "r²SCAN relaxation, 6 runs (78 to 81 atoms): 18 to 36 s each on 16 vCPUs (AMD EPYC, Intel Xeon).", "r²SCAN single point, 6 runs (78 to 81 atoms): 6 to 14 s each on 16 vCPUs (AMD EPYC, Intel Xeon).", "HSE06 single point, 6 runs (78 to 81 atoms): 15 to 30 s each on 16 vCPUs (AMD EPYC, Intel Xeon)."]}